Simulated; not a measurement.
{"formula": "Sc2Mg3Ag2Au", "space_group": "P-4m2", "property": "electric field gradients and quadrupole couplings", "method": {"name": "r²SCAN", "program": "dft", "known_error": "These runs use's own PAW data, which differ from the ground state's."}, "notes": ["The gradients are for atoms at rest. Vzz is the tensor's principal value of largest size. A coupling is the size of eQVzz/h, for the isotope's tabulated quadrupole moment Q (Stone, IAEA, INDC(NDS)-0833, 2021). A site's number counts its element's sites in the structure's order.", "Spin–orbit coupling is left out, which can move the gradients at and beside Au. In our tests it moved some heavy elements' by next to nothing, and Bi's in Bi₂Se₃ by over half."], "values": {"sites": {"Sc": {"Vzz_1e21_V_per_m2": -1.11, "asymmetry": 0.5, "isotope": "45Sc", "quadrupole_coupling_size_MHz": 5.92, "highest_NQR_line_MHz": 1.24}, "Mg1": {"Vzz_1e21_V_per_m2": -0.05, "asymmetry": 0.0, "isotope": "25Mg", "quadrupole_coupling_size_MHz": 0.259, "highest_NQR_line_MHz": 0.078}, "Mg2": {"Vzz_1e21_V_per_m2": -0.19, "asymmetry": 0.38, "isotope": "25Mg", "quadrupole_coupling_size_MHz": 0.928, "highest_NQR_line_MHz": 0.271}, "Ag1": {"Vzz_1e21_V_per_m2": 4.31, "asymmetry": 0.0}, "Ag2": {"Vzz_1e21_V_per_m2": -5.31, "asymmetry": 0.0}, "Au": {"Vzz_1e21_V_per_m2": 3.06, "asymmetry": 0.0, "Vzz_axis": "along c", "isotope": "197Au", "quadrupole_coupling_size_MHz": 40.4, "highest_NQR_line_MHz": 20.2}}}, "structure": {"cell": {"a": 4.759, "c": 6.845}, "sites": [["Sc", "2g", 0, 0.5, 0.2691], ["Mg", "1a", 0, 0, 0], ["Mg", "2g", 0, 0.5, 0.7434], ["Ag", "1b", 0.5, 0.5, 0], ["Ag", "1d", 0, 0, 0.5], ["Au", "1c", 0.5, 0.5, 0.5]], "relaxed_in": "r²SCAN", "starting_structure": "a calculated one from the Open Quantum Materials Database"}, "ground_state": {"method": "r²SCAN", "program": "dft", "energy_above_hull_meV_per_atom": 42, "magnetic_order": "none"}, "notes_on_the_results": {"notes": ["By Löwdin's projections in the DFT code, Au's d orbitals hold 9.68 electrons, and dxy + dx²−y² − (dxz + dyz)/2 − dz² is 0.00, with z along the axis of Vzz. These counts move charge from anions to cations, so they compare only between sites with like neighbours, and to about 0.03 electron. A positive imbalance makes Vzz more positive, but uneven p orbitals, which aren't counted, often outweigh it.", "The gradient at Au is less sure than the known error says. Those of linear gold(I) were 11 to 38% too small, and those of square-planar gold(III) up to 1.9 mm/s off, most of all where the measured one is near zero.", "At Sc, Mg1, Mg2, Ag1 and Ag2, a coarser mesh of k-points may change the gradient by up to a quarter, or by 0.04 × 10²¹ V/m² where it is small."]}, "run_times": {"this_property": ["r²SCAN single point with electric field gradients (8 atoms, 2,592 k-points): 1.9 min on 4 vCPUs (Intel Xeon).", "r²SCAN single point with electric field gradients on a coarser k-mesh as a check (8 atoms, 1,210 k-points): 74 s on 4 vCPUs (Intel Xeon).", "r²SCAN single point (8 atoms, 576 k-points): 44 s on 4 vCPUs (AMD EPYC).", "Together these used 16 vCPU-minutes."]}}